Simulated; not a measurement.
{"formula": "InAlP2", "space_group": "P-4m2", "property": "a dopant's or impurity's charge states, levels and formation energy", "of": {"defect": "Ag on In's site"}, "series": ["Guests on In's site in InAlP2 (P-4m2)", "Ag on In's site in different crystals"], "results": {"r²SCAN": {"method": {"name": "r²SCAN supercell at one k-point, searched from several starting structures in PBEsol, corrected for its size, and set against HSE06's band edges, with the energies of the states that are stable or nearly so from a larger supercell of 96 atoms", "program": "VASP 6.6.1 for the supercells and the alignment of the band edges, and our DFT code for the host's permittivities, gap in HSE06 and competing phases, with our own scripts for the search, the relaxations and the size correction", "known_error": "As it's run here, against 33 measured levels of 4d and 5d metals on a site (21 in Si or Ge), this method was 0.18 eV off on average, or 14% of the gap (35% at worst), and mostly too high, where guessing mid-gap is 26% off. Any that it didn't find in the gap (5) count as at its edge. That passed our mark. The tests of the method as it's run here weren't blind: the calculation, and our rules for which values count, were refined after results on those cases had been seen, though nothing was fitted to them. Localised holes have come out as much as 0.8 eV too deep, which for Zn in Ga₂O₃ was 108% of the measured depth. Formation energies were checked only for 8 interstitial 3d metals in Si, and were 0.43 eV (16%) from measured ones on average, and mostly too low.", "formation_energies": "They are VASP's, all raised by 0.01 eV, which is our DFT code's difference from it on single points at a charge of −2, each with its own elements. That is because VASP's PAW files here are lighter."}, "values": {"host_band_gap_in_HSE06_eV": 2.27, "stable_charges": [0, -1, -2], "further_charges_may_be_stable": true, "transition_levels": [{"charges": "0/-1", "above_valence_band_eV": null, "below_conduction_band_eV": null}, {"charges": "-1/-2", "rests_on": "the carrier's orbital in the distorted cell without it, which avoids self-interaction", "above_valence_band_eV": 1.17, "below_conduction_band_eV": 1.09, "kind": "hole localised at the defect"}], "formation_energy_with_fermi_level_at_valence_band_top_eV": {"0": 2.05, "-1": 2.64, "-2": 3.82}, "formation_energy_with_fermi_level_in_mid_gap_eV": 1.51, "growth_for_these_energies": {"favours_the_defect": "most", "chemical_potentials_from_elements_at_0_K_eV": {"Ag": 0.0, "In": -0.68}, "in_equilibrium_with": ["the phases into which the crystal would decompose, in its place", "elemental Ag", "solid Ag₃P₁₁ from the Materials Project", "solid InP from the Materials Project"]}, "unpaired_electrons": {"0": 2, "-1": 1, "-2": 0}}, "bader_charges": {"method": "Bader's partition of r²SCAN's density in our DFT code, on VASP's structures and spins, in units of e. They are usually much smaller than formal charges.", "by_the_cell's_charge": {"+1": {"guest": 0.21, "atom_that_it_replaces": 0.97, "nearest_neighbours": [{"element": "P", "count": 4, "mean_charge": -1.33, "in_the_perfect_crystal": -1.58}]}, "0": {"guest": 0.2, "atom_that_it_replaces": 0.97, "nearest_neighbours": [{"element": "P", "count": 4, "mean_charge": -1.42, "in_the_perfect_crystal": -1.58}]}, "−2": {"guest": 0.13, "atom_that_it_replaces": 0.97, "nearest_neighbours": [{"element": "P", "count": 4, "mean_charge": -1.63, "in_the_perfect_crystal": -1.58}]}}}, "second_code": {"method": "Our DFT code repeated the stable states in r²SCAN as single points on VASP's structures and spins, with its own PAW files and its own energies of the elements. It then searched each for a lower electronic state, with the spin free and the atoms held. The structures, the band edges, any change in a larger supercell and any hydrogen-like estimate are taken from the first calculation, so those aren't checked. For a localised carrier only the closed shell at its structure was repeated, since its energy is taken from that.", "levels_above_valence_band": {"(−1/−2)": {"VASP_eV": 1.17, "dft_eV": 1.16, "difference_as_percent_of_the_gap": -0.5}}, "formation_energy_from_the_elements_in_mid_gap": {"VASP_eV": 2.19, "dft_eV": 2.19, "difference_as_percent": 0.3}, "search_by_charge": {"+1": "It found no state more than 0.05 eV lower.", "0": "It found no state more than 0.05 eV lower.", "−2": "It found no state more than 0.05 eV lower."}}}, "HSE06": {"method": {"name": "HSE06 supercell at one k-point, with the atoms relaxed from where r²SCAN left them after a search in PBEsol, and corrected for its size, with r²SCAN's changes of energy in a larger supercell of 96 atoms", "program": "Our DFT code, after the semilocal runs in VASP 6.6.1, with our own scripts for the search, the relaxations and the size correction", "known_error": "As it's run here, against 33 measured levels of 4d and 5d metals on a site (21 in Si or Ge), this method was 0.12 eV off on average, or 10% of the gap (32% at worst), and mostly too high, where guessing mid-gap is 26% off. Any that it didn't find in the gap (6) count as at its edge. That passed our mark. The tests of the method as it's run here weren't blind: the calculation, and our rules for which values count, were refined after results on those cases had been seen, though nothing was fitted to them. It usually binds a localised hole less deeply than the study in r²SCAN does."}, "values": {"host_band_gap_eV": 2.27, "stable_charges": [1, 0, -1, -2], "transition_levels": [{"charges": "+1/0", "above_valence_band_eV": 0.12, "below_conduction_band_eV": 2.15}, {"charges": "0/-1", "above_valence_band_eV": 0.51, "below_conduction_band_eV": 1.76}, {"charges": "-1/-2", "above_valence_band_eV": 1.01, "below_conduction_band_eV": 1.25}], "capture_of_a_carrier": {"charge_before": -1, "captures": "electron", "zero_phonon_line_eV": 1.25, "relaxation_energy_eV": 0.17, "mean_phonon_energy_meV": 37, "huang_rhys_factor": 4.6, "classical_barrier_to_nonradiative_capture_eV": 1.74, "emission_peak_if_radiative_eV": 1.09, "emission_width_at_300_K_eV": 0.24}}}, "DD-RSH-CAM": {"method": {"name": "DD-RSH-CAM supercell at one k-point, with the atoms relaxed from where r²SCAN left them after a search in PBEsol, and corrected for its size, with r²SCAN's changes of energy in a larger supercell of 96 atoms", "program": "Our DFT code, after the semilocal runs in VASP 6.6.1, with our own scripts for the search, the relaxations and the size correction", "known_error": "As it's run here, against 31 measured levels of 4d and 5d metals on a site (21 in Si or Ge), this method was 0.17 eV off on average, or 13% of the gap (32% at worst), and mostly too high, where guessing mid-gap is 25% off. Any that it didn't find in the gap (6) count as at its edge. That passed our mark. It gave no value for 2 more. The tests of the method as it's run here weren't blind: the calculation, and our rules for which values count, were refined after results on those cases had been seen, though nothing was fitted to them. Localised holes have come out over 1 eV too deep, which for Li in MgO is over 150% of the measured depth."}, "values": {"host_band_gap_eV": 2.38, "stable_charges": [1, 0, -1, -2], "transition_levels": [{"charges": "+1/0", "above_valence_band_eV": 0.19, "below_conduction_band_eV": 2.18}, {"charges": "0/-1", "above_valence_band_eV": 0.6, "below_conduction_band_eV": 1.78}, {"charges": "-1/-2", "above_valence_band_eV": 1.08, "below_conduction_band_eV": 1.29}], "capture_of_a_carrier": {"charge_before": -1, "captures": "electron", "zero_phonon_line_eV": 1.29, "relaxation_energy_eV": 0.17, "mean_phonon_energy_meV": 37, "huang_rhys_factor": 4.7, "classical_barrier_to_nonradiative_capture_eV": 1.82, "emission_peak_if_radiative_eV": 1.12, "emission_width_at_300_K_eV": 0.24}}}}, "agreement": "The functionals r²SCAN, HSE06 and DD-RSH-CAM agree that this defect can turn negative (an acceptor level), but not on whether it can also turn positive (a donor level): in r²SCAN it is stable at a charge of 0, −1 and −2; in HSE06 and DD-RSH-CAM at +1, 0, −1 and −2. A level counts here however deep it is, and needn't dope the crystal. In r²SCAN a state at a disputed charge isn't counted, so that difference may not be real. Further charges may be stable in r²SCAN. Of the levels that can be compared, (−1/−2) differs most: r²SCAN, HSE06 and DD-RSH-CAM put it 52%, 44% and 45% of the way up their gaps, and differ by 8% of the gap. Levels that aren't settled in r²SCAN are left out of this comparison, and may differ more. These results aren't independent: the hybrids start from r²SCAN's structures and spins, or from each other's, and try no other charge, and r²SCAN takes HSE06's band edges.", "formation_energy_from_the_elements_in_mid_gap": {"about": "The guest comes from its element at 0 K, and any atom that it replaces returns to its own, so no compound limits their chemical potentials. The Fermi level is in the middle of HSE06's gap, and each method has its own lowest charge there. The elements have r²SCAN's structures and magnetic orders in each method, but for weak moments and moves worth under 0.05 eV, and any change that r²SCAN found in a larger supercell is added in each. Unless it's noted otherwise, the r²SCAN and rev-vdW-DF2 values are VASP's, shifted by our DFT code's difference from it on single points in r²SCAN. The HSE06 value comes from the same code and supercells as its levels, with no dispersion forces. The rev-vdW-DF2 value comes from single points in VASP on r²SCAN's structures and spins, at each charge within 0.5 eV of the lowest in r²SCAN. HSE06's and rev-vdW-DF2's formation energies haven't been checked against measurements. The charge in mid-gap is −1 in r²SCAN, −2 in HSE06.", "r²SCAN": {"program": "VASP, shifted towards our DFT code", "charge": -1, "energy_eV": 2.19}, "HSE06": {"program": "our DFT code", "charge": -2, "energy_eV": 2.12, "by_charge_with_fermi_level_at_valence_band_top_eV": {"+1": 2.75, "0": 2.86, "−1": 3.37, "−2": 4.38}}, "rev-vdW-DF2": {"no_value": "In r²SCAN the state in mid-gap has a localised carrier that this functional isn't expected to hold, so it wasn't run."}, "agreement": {"on_the_sign": "they agree", "spread_eV": 0.07, "spread_as_percent_of_the_mean_size": 3}}, "explaining_quantities": {"about": "These are for the first supercell, and the charges that came out stable, except those whose energy is only an estimate. Each functional relaxes from the last one's structure, and stops once it's predicted to gain under 8 meV more (16 in r²SCAN, after its first step), so distances may be a few hundredths of an Å off its own minimum, or still the last one's. One k-point can split bonds that should be equal, by as much as 6% for a soft centre in a narrow gap, and so a splitting of that size doesn't show a real distortion. A guest's move off its site may be false too. Orbitals are Kohn–Sham ones at the supercell's one k-point, which misses the band edges, and count from that functional's own valence-band top with no correction for the cell's charge, so they aren't transition levels. The nearest atoms needn't all be bonded.", "host_band_edges_on_r²SCAN's_structure_with_the_mean_potentials_aligned": {"r²SCAN": {"valence_band_top_eV": 0.0, "conduction_band_bottom_eV": 1.92}, "HSE06": {"valence_band_top_eV": -0.27, "conduction_band_bottom_eV": 2.0}}, "host_static_permittivity_in_r²SCAN_principal_values": [10.9, 10.9, 11.0], "r²SCAN": {"moments_and_shares": "within VASP's atomic spheres", "nearest_atoms_of_the_replaced_atom_Å": {"P": [2.54, 2.54, 2.54, 2.54]}, "by_charge": {"+1": {"is_settled": false, "nearest_atoms_Å": {"P": [2.48, 2.48, 2.49, 2.5]}, "guest_off_its_site_Å": 0.02, "largest_move_of_a_host_atom_Å": 0.13, "the_cell's_moment_μB": 1, "moment_on_the_guest_μB": 0.1, "highest_filled_orbital": {"eV": -0.21, "percent_on_the_guest": 18}, "lowest_empty_orbital": {"eV": -0.02, "percent_on_the_guest": 21}}, "0": {"nearest_atoms_Å": {"P": [2.49, 2.5, 2.5, 2.5]}, "guest_off_its_site_Å": 0.01, "largest_move_of_a_host_atom_Å": 0.11, "the_cell's_moment_μB": 2, "moment_on_the_guest_μB": 0.23, "highest_filled_orbital": {"eV": -0.05, "percent_on_the_guest": 22}, "lowest_empty_orbital": {"eV": 0.33, "percent_on_the_guest": 25}}, "-1": {"nearest_atoms_Å": {"P": [2.48, 2.48, 2.51, 2.51]}, "guest_off_its_site_Å": 0.02, "largest_move_of_a_host_atom_Å": 0.11, "percent_of_the_trapped_carrier_on_the_guest": 31}, "-2": {"nearest_atoms_Å": {"P": [2.48, 2.49, 2.49, 2.49]}, "guest_off_its_site_Å": 0.01, "largest_move_of_a_host_atom_Å": 0.09, "the_cell's_moment_μB": 0, "highest_filled_orbital": {"eV": 0.6, "percent_on_the_guest": 31}, "lowest_empty_orbital": {"eV": 2.28, "percent_on_the_guest": 2}}}}, "HSE06": {"moments_and_shares": "Hirshfeld's and Voronoi's, in our DFT code", "nearest_atoms_of_the_replaced_atom_Å": {"P": [2.54, 2.54, 2.54, 2.54]}, "by_charge": {"+1": {"nearest_atoms_Å": {"P": [2.49, 2.49, 2.5, 2.51]}, "guest_off_its_site_Å": 0.02, "largest_move_of_a_host_atom_Å": 0.15, "the_cell's_moment_μB": 1, "moment_on_the_guest_μB": 0.14, "highest_filled_orbital": {"eV": -0.28, "percent_on_the_guest": 9}, "lowest_empty_orbital": {"eV": 0.31, "percent_on_the_guest": 13}}, "0": {"nearest_atoms_Å": {"P": [2.5, 2.5, 2.5, 2.51]}, "guest_off_its_site_Å": 0.01, "largest_move_of_a_host_atom_Å": 0.12, "the_cell's_moment_μB": 2, "moment_on_the_guest_μB": 0.31, "highest_filled_orbital": {"eV": -0.14, "percent_on_the_guest": 12}, "lowest_empty_orbital": {"eV": 0.67, "percent_on_the_guest": 15}}, "-1": {"nearest_atoms_Å": {"P": [2.49, 2.49, 2.51, 2.51]}, "guest_off_its_site_Å": 0.01, "largest_move_of_a_host_atom_Å": 0.11, "the_cell's_moment_μB": 1, "moment_on_the_guest_μB": 0.18, "highest_filled_orbital": {"eV": 0.19, "percent_on_the_guest": 14}, "lowest_empty_orbital": {"eV": 0.93, "percent_on_the_guest": 17}}, "-2": {"nearest_atoms_Å": {"P": [2.49, 2.5, 2.5, 2.5]}, "guest_off_its_site_Å": 0.01, "largest_move_of_a_host_atom_Å": 0.1, "the_cell's_moment_μB": 0, "highest_filled_orbital": {"eV": 0.49, "percent_on_the_guest": 17}, "lowest_empty_orbital": {"eV": 2.67, "percent_on_the_guest": 1}}}}, "DD-RSH-CAM": {"moments_and_shares": "Hirshfeld's and Voronoi's, in our DFT code", "nearest_atoms_of_the_replaced_atom_Å": {"P": [2.54, 2.54, 2.54, 2.54]}, "by_charge": {"+1": {"nearest_atoms_Å": {"P": [2.5, 2.5, 2.52, 2.52]}, "guest_off_its_site_Å": 0.03, "largest_move_of_a_host_atom_Å": 0.15, "the_cell's_moment_μB": 1, "moment_on_the_guest_μB": 0.12, "highest_filled_orbital": {"eV": -0.29, "percent_on_the_guest": 8}, "lowest_empty_orbital": {"eV": 0.48, "percent_on_the_guest": 12}}, "0": {"nearest_atoms_Å": {"P": [2.51, 2.52, 2.52, 2.52]}, "guest_off_its_site_Å": 0.01, "largest_move_of_a_host_atom_Å": 0.12, "the_cell's_moment_μB": 2, "moment_on_the_guest_μB": 0.28, "highest_filled_orbital": {"eV": -0.16, "percent_on_the_guest": 10}, "lowest_empty_orbital": {"eV": 0.85, "percent_on_the_guest": 13}}, "-1": {"nearest_atoms_Å": {"P": [2.5, 2.5, 2.52, 2.52]}, "guest_off_its_site_Å": 0.02, "largest_move_of_a_host_atom_Å": 0.11, "the_cell's_moment_μB": 1, "moment_on_the_guest_μB": 0.16, "highest_filled_orbital": {"eV": 0.19, "percent_on_the_guest": 12}, "lowest_empty_orbital": {"eV": 1.1, "percent_on_the_guest": 15}}, "-2": {"nearest_atoms_Å": {"P": [2.5, 2.51, 2.51, 2.51]}, "guest_off_its_site_Å": 0.02, "largest_move_of_a_host_atom_Å": 0.1, "the_cell's_moment_μB": 0, "highest_filled_orbital": {"eV": 0.47, "percent_on_the_guest": 14}, "lowest_empty_orbital": {"eV": 2.79, "percent_on_the_guest": 1}}}}}, "structure": {"host": {"relaxed_in": "r²SCAN", "relaxed_by": "our DFT code", "cell": {"a": 4.016, "c": 5.694}, "sites": [["In", "1a", 0, 0, 0], ["Al", "1c", 0.5, 0.5, 0.5], ["P", "2g", 0, 0.5, 0.2724]], "starting_structure": "a calculated one, made by putting other elements into a structure from the Materials Project or the Crystallography Open Database and relaxing it with the learned potential PET-OMat"}, "defect_in_r²SCAN": {"supercell_vectors_Å": [[-4.016, -8.033, -5.694], [4.016, -8.033, 5.694], [-8.033, 4.016, 5.694]], "the_16_nearest_atoms_from_the_guest_by_charge_Å": {"+1, not settled": [["P", -0.02, -1.9, 1.59], ["P", 0.01, 1.91, 1.59], ["P", 1.91, 0.01, -1.61], ["P", -1.92, -0.01, -1.6], ["In", -0.01, -3.92, -0.05], ["In", 3.92, 0.01, -0.02], ["In", 0.03, 3.93, -0.05], ["In", -3.94, -0.01, -0.03], ["Al", 2.03, -1.97, 2.87], ["Al", -2.04, 1.98, 2.86], ["Al", -1.97, 2.02, -2.9], ["Al", 2.03, 2.0, 2.87], ["Al", -2.05, -1.98, 2.87], ["Al", 1.98, -2.0, -2.91], ["Al", -1.99, -2.03, -2.9], ["Al", 2.0, 2.01, -2.91]], "0": [["P", 1.9, -0.01, -1.61], ["P", -0.01, -1.93, 1.58], ["P", -1.92, -0.01, -1.6], ["P", -0.01, 1.93, 1.58], ["In", 3.91, 0.0, -0.01], ["In", -3.93, -0.01, -0.01], ["In", 0.02, 3.94, -0.01], ["In", -0.01, -3.94, -0.01], ["Al", 2.0, -2.0, 2.87], ["Al", 1.99, 2.0, 2.87], ["Al", -1.99, 2.01, -2.87], ["Al", -2.02, -1.99, 2.86], ["Al", 1.99, 2.0, -2.88], ["Al", -1.99, -2.02, -2.87], ["Al", -2.02, 2.0, 2.87], ["Al", 1.98, -2.01, -2.89]], "-1": [["P", 0.0, -1.91, 1.58], ["P", 0.02, 1.92, 1.57], ["P", -1.95, -0.01, -1.57], ["P", 1.96, 0.01, -1.57], ["In", 0.0, -3.91, -0.01], ["In", 0.0, 3.92, -0.02], ["In", -3.95, 0.0, -0.07], ["In", 3.96, 0.01, -0.07], ["Al", -1.99, 2.0, 2.83], ["Al", -2.01, 1.97, -2.85], ["Al", -2.01, -1.99, 2.85], ["Al", 2.0, -1.99, 2.85], ["Al", -2.01, -1.97, -2.86], ["Al", 2.02, 1.97, -2.86], ["Al", 2.03, -1.95, -2.86], ["Al", 2.02, 2.02, 2.84]], "-2": [["P", 1.94, -0.01, -1.56], ["P", -1.95, 0.0, -1.54], ["P", 0.0, 1.95, 1.55], ["P", -0.01, -1.95, 1.55], ["In", 3.93, 0.01, -0.05], ["In", -0.01, -3.94, 0.05], ["In", -0.01, 3.95, 0.05], ["In", -3.95, 0.0, -0.04], ["Al", 2.0, 1.96, -2.83], ["Al", -2.03, -1.96, -2.82], ["Al", 1.95, -2.03, 2.84], ["Al", -1.97, 2.03, 2.83], ["Al", -2.04, 1.96, -2.82], ["Al", -1.97, -2.01, 2.83], ["Al", 1.95, 2.03, 2.84], ["Al", 2.02, -1.97, -2.84]]}}}, "notes": {"on all the methods": ["Charges from +2 to −4 were calculated, in a supercell of 48 atoms whose images lie 10.6 Å apart. There, at one mean-value k-point, away from Γ, VASP relaxed 49 defect structures with PBEsol, and then, with r²SCAN, the best at each charge that the defect held. A relaxation stops, often at its first step in the second functional, once it is predicted to gain under 4 meV more in the first or 8 meV in the second (16 after its first step), and that gain is counted. One that runs out of steps may have up to 50 meV left. The size correction (after Kumagai and Oba) uses a static permittivity of 10.9 to 11.0 by axis. Of the structures in PBEsol, 24 began from random distortions, at charges of +1, 0, −1 and −2. Where PBEsol left other forms near the best there, the lowest few were relaxed in r²SCAN too. That stage found no clearly lower state that is counted.", "Only the nearest neighbours are listed, so longer bonds may be left out.", "Every value leaves out spin–orbit coupling, which in r²SCAN narrows the host's gap by 0.05 eV (3%).", "The host was relaxed with its symmetry kept. On a coarser k-mesh that both codes took, VASP's gap with the supercell's PAW files differs from our DFT code's in HSE06 by +0.003 eV (+0.1%), and in DD-RSH-CAM by +0.011 eV (+0.5%).", "DD-RSH-CAM's share of exact exchange comes from the electronic permittivity in r²SCAN, and wasn't made self-consistent. Fitted to the screening in the random-phase approximation on r²SCAN's bands, its inverse range is 1.22 Å⁻¹.", "The search can still miss a lower structure. In 91 settled defects of a random sample, twelve further random starting structures at each charge that they held lowered the least energy at some Fermi level by over 0.1 eV in 11, in r²SCAN's first supercell. The median of those falls was 0.4 eV (17% of the gap), and the largest 1.9 eV. Counting unstable charges too, 27 of 424 states fell by over 0.1 eV. This record's values include no such further random structures.", "To scale any error here, 0.1 eV is 4.4% of this crystal's gap in HSE06. The tests and other runs of ours that the methods' notes cite mostly used earlier builds of the programs."], "on r²SCAN": ["Aligned by the mean electrostatic potential, HSE06's valence-band top lies 0.27 eV below r²SCAN's, and its conduction-band bottom 0.08 eV above r²SCAN's, whose gap is 1.92 eV with the supercell's settings. Unless it is said below, a deep level stays put while those edges move, so its depth changes by that edge's shift.", "With r²SCAN, VASP also relaxed the states that are stable or nearly so in a larger supercell, of 96 atoms whose images lie 13.9 Å apart, and corrected them likewise. That changed their energies by −0.05 eV at +1, +0.12 eV at 0, +0.04 eV at −1, +0.07 eV at −1 with the hole trapped and −0.04 eV at −2. The results include those changes, while the structures and the relaxation that follows a capture are the first cell's. Any other charge takes the change of the nearest one that was repeated without a trapped carrier. Counting from the valence-band top, the first cell alone gave (+1/0) at 0.09 eV; (0/−1) unsettled at 0.64 eV; (−1/−2) at 1.28 eV. Not all of that is settled. A still larger cell might move (+1/0) and (−1/−2) by up to as much again, either way.", "The level (0/−1) isn't settled, since if the localised hole comes out too deep, it comes out too near the valence band. The crossing (0/−2) doesn't depend on that, and lies 0.88 eV above the valence-band top. At the level (−1/−2) the hole is localised on and around one Ag (one with 4 P neighbours). Its energy is taken from the orbital that it empties, in the distorted cell with that orbital filled, since r²SCAN would spread it out, and moves with the valence-band top from r²SCAN to HSE06.", "At a charge of −2, it has 4 P at 2.49 Å, where In had 4 P at 2.54 Å. At a charge of 0, with two unpaired electrons and 73% of the atoms' spin on one Ag and four P, it has 4 P at 2.50 Å, where In had 4 P at 2.54 Å. At a charge of +1, with one unpaired electron and 66% of the atoms' spin on two P and one Ag, it has 4 P at 2.49 Å, where In had 4 P at 2.54 Å. At a charge of −1 the defect has the localised hole. 31% of its orbital is on one Ag, with 39% in all on two P nearby. The Ag's 4 bonds to P, of 2.49 Å, change by between −0.01 and +0.03 Å.", "These energies put the crystal 14 meV per atom above its competing phases of other formulas, which is within the functional's error, so it is taken as level with them, which narrows the chemical potentials' range or fixes them.", "The following capture's numbers are only for information, and aren't settled, since the carrier is loosely trapped, and in an earlier test in GaN such a one's emission came out 0.8 eV too low, or 23% of its gap. At a charge of −1 the defect can capture an electron from the conduction-band bottom, which frees 1.09 eV. The atoms then move, by 1.3 amu^½ Å in mass-weighted distance, and give 0.16 eV to phonons, so the emission peaks at 0.93 eV. Of that relaxation, 0.06 eV is the correction for the cell's size, mostly for the ions' polarisation beyond it. The motion and its forces are only those within the cell. By the forces that set off that motion, the phonons' mean energy is 37 meV, and so the Huang–Rhys factor is 4.3. That makes the band 0.18 eV wide at half its height in the cold, and 0.23 eV at 300 K. The two states' parabolas cross 1.4 eV up, which is the classical barrier to capture without light. Any error in HSE06's gap passes into these energies.", "Where Ag has a partly filled d or f shell, its levels are less sure, since r²SCAN misplaces such a shell.", "The energy at a charge of +1 turns on whether one of its orbitals shifts with a band edge from r²SCAN to HSE06, so neither that nor its levels are settled. Whether a charge more positive than 0 is stable isn't known, since that turns on an energy that this method can't give.", "These numbers aren't settled, and are only for information. With the Fermi level at the valence-band top, the formation energy came out at 3.14 eV at a charge of +2 and 1.79 eV at +1. Counted from the valence-band top, the runs put the level (+1/0) at 0.26 eV and the level (0/−1) at 0.59 eV.", "With the Fermi level less than 0.36 eV below the conduction-band bottom its energy is below zero, so it would form until it had pushed the Fermi level back.", "In GaN, two holes that spread as far over their neighbours as this one still came out about 0.2 eV too deep, or 6% of its gap, in the larger supercell. The charge −1 is stable by only 0.29 eV, which is within this method's error, so it may not be stable at all.", "The chemical potentials rest on energies at 0 K in r²SCAN, by our DFT code, of the elements, the host and any competing phases, each relaxed within its symmetry and searched for lower magnetic states in small cells. Those phases were picked from lists of known and predicted crystals by earlier calculations and learned potentials' estimates, so one may have been missed. Unmeasured cells that seem to be only the host with a little of the guest weren't counted."], "on HSE06": ["Our DFT code then relaxed the perfect cell and seven of the defect's structures in HSE06, on the same lattice. The perfect cell's atoms hardly moved. The valence-band top and the gap of 2.27 eV are HSE06's by our DFT code for the crystal's own cell, whose atoms were relaxed likewise, but on a k-mesh and with its symmetry kept. That hardly changed the gap.", "At each structure's end our DFT code searched for a lower electronic state, with the net spin free. The atoms were held in that search, so it can miss a state that is lower only once they have moved. For the states that count it found none more than 0.03 eV lower.", "With r²SCAN, VASP also relaxed the states that are stable or nearly so in a larger supercell, of 96 atoms whose images lie 13.9 Å apart, and corrected them likewise. That changed their energies by −0.05 eV at +1, +0.12 eV at 0, +0.07 eV at −1 and −0.04 eV at −2. HSE06 wasn't run in that cell, and its energies at those charges are given the same changes. A still larger cell might move a level by up to as much again, either way. Any other charge takes the change of the nearest one that was repeated without a trapped carrier. Where its own hole is spread and not trapped, that state takes the change of the one without it.", "As the Fermi level rises through the gap, the defect's charge goes from +1 to 0, then −1, then −2. (+1/0) lies 0.12 eV above the valence-band top and 2.15 eV below the conduction-band bottom. (0/−1) lies 0.51 eV above the valence-band top and 1.76 eV below the conduction-band bottom. (−1/−2) lies 1.01 eV above the valence-band top and 1.25 eV below the conduction-band bottom.", "Counting from the valence-band top, the study from r²SCAN's energies, in the same gap, has (+1/0) at 0.26 eV; (0/−1) unsettled at 0.59 eV; (−1/−2) at 1.17 eV. That study's energy at a charge of −1 isn't plain r²SCAN's, whose self-interaction tends to spread a carrier. The trapped hole's energy is taken from its orbital, as calculated in the same structure without that carrier. Not all of that study's levels are settled.", "At a charge of −2, it has 4 P at 2.50 Å, where In had 4 P at 2.54 Å. At a charge of −1, with one unpaired electron and 66% of the atoms' spin on two P and one Ag, it has 4 P at 2.50 Å, where In had 4 P at 2.54 Å. At a charge of 0, with two unpaired electrons and 68% of the atoms' spin on one Ag and four P, it has 4 P at 2.50 Å, where In had 4 P at 2.54 Å. At a charge of +1, with one unpaired electron and 63% of the atoms' spin on two P and one Ag, it has 4 P at 2.50 Å, where In had 4 P at 2.54 Å.", "The defect's own relaxation in HSE06 gained 0.01 eV at +2, 0.01 eV at +1, 0.01 eV at 0, 0.01 eV at −1 and 0.01 eV at −2. With self-interaction taken out, the study in r²SCAN traps a hole 1.17 eV from the valence-band top, at a charge of −1. Methods can differ by half an eV or more on such a carrier, even on one structure.", "At a charge of −1 the defect can capture an electron from the conduction-band bottom, which frees 1.25 eV. The atoms then move, by 1.4 amu^½ Å in mass-weighted distance, and give 0.17 eV to phonons, so the emission peaks at 1.09 eV. Of that relaxation, 0.06 eV is the correction for the cell's size, mostly for the ions' polarisation beyond it. The motion and its forces are only those within the cell. By the forces that set off that motion, the phonons' mean energy is 37 meV, and so the Huang–Rhys factor is 4.6. That makes the band 0.19 eV wide at half its height in the cold, and 0.24 eV at 300 K. The two states' parabolas cross 1.7 eV up, which is the classical barrier to capture without light. Any error in HSE06's gap passes into these energies. Stiff modes rule the phonons' mean energy, so the Huang–Rhys factor is a lower bound. This isn't the light of a transition within Ag's own d or f shells, which wasn't calculated. This hybrid's light, as it's calculated here, wasn't checked against measurement.", "Where Ag has a partly filled d or f shell, its levels are less sure, since its starting structures and spins come from semilocal functionals, and a hybrid too can misplace such a shell."], "on DD-RSH-CAM": ["Our DFT code then relaxed the perfect cell and seven of the defect's structures in DD-RSH-CAM, on the same lattice. The perfect cell's atoms moved by up to 0.01 Å, which gained 0.00 eV, and the defect's structures were given the same moves beforehand. The valence-band top and the gap of 2.38 eV are DD-RSH-CAM's by our DFT code for the crystal's own cell, whose atoms were relaxed likewise, but on a k-mesh and with its symmetry kept. That hardly changed the gap. DD-RSH-CAM's share of exact exchange falls from 100% at short range to 12% at long range, which is the inverse of the crystal's electronic permittivity, and is half way between at 0.4 Å.", "At each structure's end our DFT code searched for a lower electronic state, with the net spin free. The atoms were held in that search, so it can miss a state that is lower only once they have moved. For the states that count it found none more than 0.03 eV lower.", "With r²SCAN, VASP also relaxed the states that are stable or nearly so in a larger supercell, of 96 atoms whose images lie 13.9 Å apart, and corrected them likewise. That changed their energies by −0.05 eV at +1, +0.12 eV at 0, +0.07 eV at −1 and −0.04 eV at −2. DD-RSH-CAM wasn't run in that cell, and its energies at those charges are given the same changes. A still larger cell might move a level by up to as much again, either way. Any other charge takes the change of the nearest one that was repeated without a trapped carrier. Where its own hole is spread and not trapped, that state takes the change of the one without it.", "As the Fermi level rises through the gap, the defect's charge goes from +1 to 0, then −1, then −2. (+1/0) lies 0.19 eV above the valence-band top and 2.18 eV below the conduction-band bottom. (0/−1) lies 0.60 eV above the valence-band top and 1.78 eV below the conduction-band bottom. (−1/−2) lies 1.08 eV above the valence-band top and 1.29 eV below the conduction-band bottom.", "Counting from the valence-band top, the study from r²SCAN's energies, in HSE06's gap of 2.3 eV, has (+1/0) at 0.26 eV; (0/−1) unsettled at 0.59 eV; (−1/−2) at 1.17 eV. That puts (+1/0) 2.00 eV and (−1/−2) 1.09 eV below HSE06's conduction-band bottom. That study's energy at a charge of −1 isn't plain r²SCAN's, whose self-interaction tends to spread a carrier. The trapped hole's energy is taken from its orbital, as calculated in the same structure without that carrier. Not all of that study's levels are settled.", "At a charge of −2, it has 4 P at 2.51 Å, where In had 4 P at 2.54 Å. At a charge of −1, with one unpaired electron and 67% of the atoms' spin on two P and one Ag, it has 4 P at 2.51 Å, where In had 4 P at 2.54 Å. At a charge of 0, with two unpaired electrons and 68% of the atoms' spin on one Ag and four P, it has 4 P at 2.52 Å, where In had 4 P at 2.54 Å. At a charge of +1, with one unpaired electron and 63% of the atoms' spin on two P and one Ag, it has 4 P at 2.51 Å, where In had 4 P at 2.54 Å.", "The defect's own relaxation in DD-RSH-CAM gained 0.02 eV at +2, 0.02 eV at +1, 0.01 eV at 0, 0.01 eV at −1 and 0.01 eV at −2. With self-interaction taken out, the study in r²SCAN traps a hole 1.17 eV from the valence-band top, at a charge of −1. Methods can differ by half an eV or more on such a carrier, even on one structure.", "At a charge of −1 the defect can capture an electron from the conduction-band bottom, which frees 1.29 eV. The atoms then move, by 1.5 amu^½ Å in mass-weighted distance, and give 0.17 eV to phonons, so the emission peaks at 1.12 eV. Of that relaxation, 0.06 eV is the correction for the cell's size, mostly for the ions' polarisation beyond it. The motion and its forces are only those within the cell. By the forces that set off that motion, the phonons' mean energy is 37 meV, and so the Huang–Rhys factor is 4.7. That makes the band 0.19 eV wide at half its height in the cold, and 0.24 eV at 300 K. The two states' parabolas cross 1.8 eV up, which is the classical barrier to capture without light. Any error in DD-RSH-CAM's gap passes into these energies. Stiff modes rule the phonons' mean energy, so the Huang–Rhys factor is a lower bound. This isn't the light of a transition within Ag's own d or f shells, which wasn't calculated. This hybrid's light, as it's calculated here, wasn't checked against measurement.", "Where Ag has a partly filled d or f shell, its levels are less sure, since its starting structures and spins come from semilocal functionals, and a hybrid too can misplace such a shell."]}, "run_times": ["HSE06 single point, with a search for lower states, in our DFT code, 2 runs (48 atoms): 68 to 178 s each on 8 vCPUs (Intel Xeon).", "HSE06 relaxation, with a search for lower states, in our DFT code, 8 runs (48 atoms): 47 to 793 s each on 8 vCPUs (AMD EPYC, Intel Xeon).", "HSE06 band edges of the host in our DFT code, 2 runs (4 atoms): 12 to 17 s each on 16 vCPUs (Intel Xeon).", "HSE06 relaxation of the host's own cell in our DFT code (4 atoms): 10 s on 8 vCPUs (Intel Xeon).", "DD-RSH-CAM single point, with a search for lower states, in our DFT code, 2 runs (48 atoms): 86 to 170 s each on 8 vCPUs (Intel Xeon).", "DD-RSH-CAM relaxation, with a search for lower states, in our DFT code, 8 runs (48 atoms): 112 to 701 s each on 8 vCPUs (AMD EPYC, Intel Xeon).", "DD-RSH-CAM band edges of the host in our DFT code, 2 runs (4 atoms): 14 to 15 s each on 16 vCPUs (Intel Xeon).", "DD-RSH-CAM relaxation of the host's own cell in our DFT code (4 atoms): 28 s on 8 vCPUs (Intel Xeon).", "HSE06 single point of a reference in our DFT code, 2 runs (1 atoms): 9 to 15 s each on 8 vCPUs (AMD EPYC).", "r²SCAN single point, with a search for lower states, in our DFT code, 5 runs (48 atoms): 30 to 93 s each on 8 vCPUs (AMD EPYC, Intel Xeon).", "r²SCAN single point of a reference in our DFT code, 2 runs (1 atoms): 5 to 10 s each on 8 vCPUs (AMD EPYC, Intel Xeon)."]}